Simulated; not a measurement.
{"material": "amorphous SiO₂/largely crystalline HfO₂ with an oxide layer of 75% La and 25% Rb", "family": "dipole layers between amorphous silica and largely crystalline hafnia", "design": {"dopant": "Rb", "codopant": "La", "share": 75}, "added_cations_1e14_per_cm2": {"La": 5.44, "Rb": 1.81}, "method": "Learned potentials made this structure. NEP89 quenched the two films, and PET-MAD relaxed them, and then, with every mass set to 25 u, melted the middle of the stack at 5000 K, held it at 3200 K for 4.5 ps, cooled it to 1400 K in 9 ps and then to 100 K, and relaxed it. r²SCAN at 500 eV (PAW, Γ point, dipole correction) then relaxed it for up to 12 steps, towards 0.12 eV/Å. Atoms tagged 0 stayed where the potentials put them, and those tagged 2 moved as one body. The undoped stacks' and crystalline oxides' values were calculated beforehand in the DFT code, with the same PAW files. A threshold shift is the vacuum step of a blank, which is the same stack with a layer of HfO₂, less this stack's.", "check_against_measurements": "This method missed its check: for six elements, differences between mean shifts were 0.32 V off, where 0.25 was allowed and predicting no change gives 0.44. That supports a large change's direction, and not its size. The other quantities are unchecked. No measured shift was compared for Rb.", "limits": "There is no silicon channel, gate metal or fixed charge, and the layer was put at the interface by hand. The potentials have no explicit long-range electrostatics. PET-MAD's energies favour large dipoles more than r²SCAN's do, so it probably exaggerates differences between layers. The slab's free faces can set its gap. The melt's height is fixed by an assumed volume for each oxide, which the added thickness mostly repeats.", "note": "This is one small glass. Its step scatters from glass to glass by 0.6 to 1.2 V, depending on the layer, so only the mean of many is a prediction. A state's shares are as the DFT code divides it among the atoms, and another division would give other shares.", "zero_of_the_shifts": "The blank only adds HfO₂ to HfO₂, which should shift nothing, yet its vacuum step lies 0.26 ± 0.05 V from that of the stack with no layer, for an unknown cause. So the zero of these shifts is unsure by about that much, and those from the blank were mostly more negative than the measured ones.", "threshold_shift_of_all_cells_V": {"mean": -1.153, "standard_error": 0.085, "cells": 126, "mean_from_the_stack_with_no_layer": -0.885}, "r2SCAN": {"vacuum_step_hafnia_less_silica_eV": 0.707, "slab_gap_eV": 3.242, "highest_filled_state_shares": {"Si": 0.0, "O": 0.95, "Hf": 0.05, "La": 0.0, "Rb": 0.0}, "lowest_empty_state_shares": {"Si": 0.21, "O": 0.62, "Hf": 0.0, "La": 0.12, "Rb": 0.05}, "threshold_shift_V": -2.125, "largest_force_left_eV_per_angstrom": 0.108, "dopants": {"La": {"effective_coordination_number": 5.36, "oxygen_bond_angstrom": 2.442, "share_of_its_oxygens_on_Si": 0.63, "share_of_its_oxygens_on_Hf": 0.56}, "Rb": {"effective_coordination_number": 7.05, "oxygen_bond_angstrom": 3.04, "share_of_its_oxygens_on_Si": 0.88, "share_of_its_oxygens_on_Hf": 0.25}}, "Si_O_Si_bridges": 40, "oxygens_on_one_Si": 16, "O_O_bonds": 0}, "structure_from_the_learned_potentials": {"cell_angstrom": [10.5, 10.5, 30.0], "elements": "Si O O Si Si Si Si O O Si Si O Si O O O O O O Si O O Si O O O O Si O Si O Si O O O O O O Si O O O Si O Si O Si Si O Si O Si Si O O Si O O O O O O O Si O Si O O O O O O O O O Hf Hf Hf O O O Hf O Hf O Hf O Hf Hf Hf O O O Hf O O Hf Hf O O Hf Hf O O O Hf O O Hf O O Hf O O O O O Hf Hf O O Hf O O Hf O O Hf Hf O O O O O O O O O O O Hf O O O O O La La Rb O O La O La O O O O La Rb O La", "tags": "000110000011010101110110011001011111011101001111100011011110010010101010121212222212222122112112112121211122111211212122112212222111211211211122111111111111111111", "positions_angstrom": [[0.76, 0.581, 6.193], [4.452, 4.374, 8.359], [8.65, 3.185, 7.082], [2.176, 3.764, 12.002], [10.021, 4.95, 10.837], [4.683, 7.5, 6.892], [5.706, 1.906, 6.285], [0.191, 9.733, 6.9], [2.17, 0.05, 5.54], [8.631, 1.666, 6.493], [4.077, 7.2, 11.931], [6.877, 7.303, 9.541], [9.533, 9.768, 8.042], [8.225, 9.744, 13.904], [4.379, 6.017, 6.28], [6.79, 6.913, 14.255], [1.183, 1.844, 7.118], [1.433, 0.445, 10.998], [8.698, 5.206, 11.678], [8.31, 0.776, 13.293], [5.341, 3.475, 6.021], [3.794, 10.493, 12.356], [3.842, 5.072, 14.112], [3.704, 10.429, 7.795], [3.813, 7.754, 8.248], [7.628, 9.187, 11.113], [0.654, 3.902, 11.439], [9.352, 4.511, 7.686], [2.787, 3.875, 6.382], [1.66, 10.397, 16.388], [4.206, 8.718, 5.902], [6.936, 7.041, 15.848], [10.04, 10.028, 9.558], [3.872, 6.617, 10.445], [0.224, 0.161, 15.677], [5.652, 9.931, 9.456], [7.197, 1.58, 5.742], [5.357, 8.19, 11.619], [3.11, 4.482, 9.32], [4.508, 6.069, 12.965], [8.646, 0.603, 7.735], [2.654, 2.247, 12.325], [1.56, 3.396, 7.329], [2.054, 3.38, 8.875], [2.863, 7.156, 9.313], [2.378, 4.604, 13.378], [1.189, 7.77, 11.318], [2.946, 0.906, 11.386], [2.22, 5.776, 8.828], [7.62, 7.162, 8.041], [9.89, 1.242, 5.5], [4.726, 0.668, 8.825], [6.326, 8.72, 10.339], [8.918, 1.777, 14.438], [8.622, 8.436, 8.038], [10.422, 10.353, 11.093], [0.366, 6.399, 11.045], [3.872, 1.325, 10.047], [4.739, 3.73, 14.284], [9.582, 4.357, 9.282], [0.354, 4.46, 7.05], [0.097, 8.856, 11.86], [4.675, 0.869, 5.566], [4.265, 4.461, 6.734], [9.366, 0.733, 11.955], [3.661, 10.243, 6.17], [3.29, 4.236, 10.896], [8.454, 5.859, 7.457], [5.968, 1.588, 16.231], [5.608, 1.663, 7.902], [2.5, 7.663, 12.315], [6.298, 7.531, 7.154], [7.766, 5.052, 20.689], [6.686, 1.524, 24.498], [4.537, 9.639, 18.544], [5.248, 1.523, 22.972], [6.74, 1.661, 18.125], [0.003, 5.019, 22.968], [6.36, 10.272, 22.685], [9.131, 5.017, 24.436], [3.834, 6.779, 22.493], [10.498, 1.523, 22.969], [10.011, 6.803, 18.729], [5.245, 8.524, 22.978], [3.832, 10.276, 22.49], [7.833, 10.272, 24.07], [9.092, 3.263, 22.485], [6.29, 5.156, 19.169], [7.836, 6.771, 24.07], [7.836, 3.268, 24.068], [10.034, 10.203, 18.795], [2.126, 6.915, 18.875], [3.874, 8.528, 24.45], [1.146, 5.134, 19.03], [8.436, 1.768, 17.113], [9.086, 6.773, 22.486], [1.06, 1.242, 19.384], [8.688, 10.394, 20.314], [1.434, 8.524, 24.497], [2.758, 4.103, 19.209], [2.583, 6.773, 24.075], [9.018, 3.393, 20.287], [6.369, 3.271, 22.677], [10.393, 5.071, 20.723], [7.248, 10.194, 18.532], [4.105, 3.187, 20.321], [1.119, 3.271, 22.677], [6.692, 5.019, 24.498], [0.829, 8.436, 19.052], [5.134, 4.857, 20.81], [5.051, 6.726, 18.709], [2.585, 3.271, 24.071], [2.985, 10.395, 15.474], [7.546, 6.805, 18.778], [1.112, 6.773, 22.684], [7.829, 1.754, 19.985], [1.11, 10.274, 22.684], [8.815, 6.846, 20.436], [2.581, 10.274, 24.074], [9.126, 8.523, 24.441], [5.116, 8.738, 20.843], [3.899, 10.306, 20.358], [3.876, 1.524, 24.446], [3.841, 3.27, 22.489], [8.894, 5.644, 17.253], [6.361, 6.774, 22.687], [1.439, 5.02, 24.497], [10.497, 8.524, 22.97], [5.252, 5.02, 22.974], [5.528, 3.25, 18.732], [8.576, 7.402, 16.127], [10.276, 8.414, 20.819], [9.082, 10.274, 22.483], [5.138, 1.401, 20.758], [0.112, 3.046, 18.948], [6.686, 8.522, 24.5], [1.993, 9.825, 19.851], [2.681, 1.66, 20.368], [1.434, 1.526, 24.499], [10.174, 1.427, 20.881], [6.141, 8.452, 19.108], [0.411, 4.992, 17.174], [3.88, 5.022, 24.442], [9.126, 1.518, 24.443], [6.101, 8.228, 16.577], [1.537, 8.923, 17.127], [8.589, 9.971, 16.267], [7.084, 3.364, 15.027], [0.775, 6.538, 14.762], [3.472, 5.962, 15.39], [1.695, 1.174, 17.443], [3.717, 7.626, 17.086], [6.775, 5.557, 16.564], [8.096, 7.586, 12.602], [1.796, 8.215, 9.873], [9.017, 4.444, 15.589], [6.824, 1.452, 13.066], [8.157, 4.144, 18.438], [4.513, 1.114, 14.251], [6.998, 2.961, 10.602], [7.722, 8.606, 20.529], [10.382, 2.679, 16.315]]}, "structure_after_r2SCAN": {"cell_angstrom": [10.5, 10.5, 30.0], "elements": "Si O O Si Si Si Si O O Si Si O Si O O O O O O Si O O Si O O O O Si O Si O Si O O O O O O Si O O O Si O Si O Si Si O Si O Si Si O O Si O O O O O O O Si O Si O O O O O O O O O Hf Hf Hf O O O Hf O Hf O Hf O Hf Hf Hf O O O Hf O O Hf Hf O O Hf Hf O O O Hf O O Hf O O Hf O O O O O Hf Hf O O Hf O O Hf O O Hf Hf O O O O O O O O O O O Hf O O O O O La La Rb O O La O La O O O O La Rb O La", "tags": "000110000011010101110110011001011111011101001111100011011110010010101010121212222212222122112112112121211122111211212122112212222111211211211122111111111111111111", "positions_angstrom": [[0.76, 0.581, 6.193], [4.452, 4.374, 8.359], [8.65, 3.185, 7.082], [2.234, 3.715, 12.017], [10.023, 4.893, 10.845], [4.683, 7.5, 6.892], [5.706, 1.906, 6.285], [0.191, 9.733, 6.9], [2.17, 0.05, 5.54], [8.631, 1.666, 6.493], [4.186, 7.074, 11.84], [6.893, 7.282, 9.534], [9.533, 9.768, 8.042], [8.54, 9.73, 13.743], [4.379, 6.017, 6.28], [7.139, 6.764, 14.077], [1.183, 1.844, 7.118], [1.68, 0.282, 10.859], [8.7, 5.112, 11.686], [8.656, 0.76, 13.148], [5.341, 3.475, 6.021], [4.056, 10.584, 12.303], [4.174, 4.895, 13.984], [3.704, 10.429, 7.795], [3.813, 7.754, 8.248], [7.66, 9.188, 11.068], [0.717, 3.942, 11.468], [9.352, 4.511, 7.686], [2.787, 3.875, 6.382], [2.281, 10.143, 15.995], [4.206, 8.718, 5.902], [7.569, 6.895, 15.62], [10.16, 9.956, 9.506], [3.956, 6.488, 10.351], [0.906, -0.054, 15.194], [5.644, 9.906, 9.421], [7.197, 1.58, 5.742], [5.331, 8.18, 11.532], [3.12, 4.464, 9.326], [4.724, 5.914, 12.782], [8.646, 0.603, 7.735], [2.572, 2.174, 12.285], [1.56, 3.396, 7.329], [2.054, 3.38, 8.875], [2.9, 7.092, 9.292], [2.614, 4.498, 13.391], [1.266, 7.686, 11.306], [3.088, 0.903, 11.383], [2.21, 5.742, 8.813], [7.62, 7.162, 8.041], [9.89, 1.242, 5.5], [4.726, 0.668, 8.825], [6.346, 8.724, 10.324], [9.382, 1.704, 14.248], [8.622, 8.436, 8.038], [10.648, 10.302, 11.001], [0.3, 6.404, 11.063], [3.948, 1.405, 10.029], [5.092, 3.562, 14.008], [9.582, 4.357, 9.282], [0.354, 4.46, 7.05], [0.264, 8.842, 11.844], [4.675, 0.869, 5.566], [4.265, 4.461, 6.734], [9.632, 0.739, 11.793], [3.661, 10.243, 6.17], [3.335, 4.165, 10.886], [8.454, 5.859, 7.457], [6.655, 1.485, 16.017], [5.608, 1.663, 7.902], [2.606, 7.498, 12.255], [6.298, 7.531, 7.154], [8.565, 4.873, 20.325], [7.525, 1.337, 24.132], [5.331, 9.513, 18.197], [6.087, 1.336, 22.606], [7.476, 1.495, 17.921], [0.842, 4.831, 22.602], [7.199, 10.085, 22.319], [9.97, 4.83, 24.07], [4.673, 6.591, 22.126], [11.337, 1.335, 22.603], [10.767, 6.614, 18.378], [6.085, 8.337, 22.612], [4.671, 10.089, 22.124], [8.672, 10.084, 23.704], [9.932, 3.076, 22.118], [7.032, 5.012, 18.823], [8.675, 6.584, 23.704], [8.676, 3.081, 23.702], [10.787, 10.007, 18.44], [2.875, 6.739, 18.486], [4.714, 8.341, 24.084], [1.92, 4.938, 18.644], [9.178, 1.546, 16.906], [9.925, 6.586, 22.119], [1.835, 1.051, 18.982], [9.484, 10.21, 19.994], [2.273, 8.336, 24.131], [3.542, 3.937, 18.841], [3.422, 6.586, 23.708], [9.826, 3.228, 19.934], [7.208, 3.084, 22.311], [11.213, 4.88, 20.351], [8.025, 10.03, 18.254], [4.878, 3.02, 19.966], [1.959, 3.083, 22.311], [7.531, 4.832, 24.132], [1.57, 8.246, 18.72], [5.92, 4.683, 20.462], [5.8, 6.586, 18.39], [3.424, 3.084, 23.705], [3.695, 9.946, 15.238], [8.321, 6.645, 18.436], [1.952, 6.586, 22.318], [8.627, 1.594, 19.706], [1.95, 10.087, 22.318], [9.591, 6.667, 20.103], [3.42, 10.087, 23.708], [9.966, 8.336, 24.074], [5.895, 8.57, 20.488], [4.671, 10.14, 20.004], [4.715, 1.336, 24.08], [4.68, 3.082, 22.122], [9.621, 5.484, 16.937], [7.2, 6.587, 22.32], [2.279, 4.833, 24.131], [11.336, 8.336, 22.604], [6.091, 4.833, 22.607], [6.286, 3.127, 18.384], [9.218, 7.208, 15.69], [11.059, 8.24, 20.473], [9.922, 10.086, 22.117], [5.949, 1.229, 20.327], [0.904, 2.861, 18.564], [7.526, 8.335, 24.134], [2.786, 9.638, 19.426], [3.473, 1.477, 19.941], [2.273, 1.339, 24.132], [11.004, 1.228, 20.507], [6.923, 8.282, 18.785], [1.103, 4.802, 16.804], [4.719, 4.835, 24.076], [9.965, 1.33, 24.077], [6.871, 8.133, 16.391], [2.075, 8.692, 16.752], [9.262, 9.835, 16.044], [7.636, 3.354, 14.813], [1.364, 6.697, 14.703], [3.972, 5.788, 15.281], [2.371, 0.96, 16.992], [4.418, 7.573, 16.807], [7.424, 5.413, 16.334], [8.409, 7.586, 12.475], [1.847, 8.137, 9.867], [9.636, 4.315, 15.252], [7.199, 1.477, 12.948], [8.934, 3.97, 18.078], [5.128, 0.949, 14.214], [6.412, 3.513, 10.963], [8.514, 8.42, 20.202], [11.028, 2.541, 15.957]]}, "run_times": ["melt and quench of 2 cells with the learned potential PET-MAD, 64 runs (162 atoms): 1,971 to 5,144 s each on 4 vCPUs (AMD EPYC, Intel Xeon).", "r²SCAN relaxation, 126 runs (162 atoms): 99 to 1,410 s each on 16 vCPUs (AMD EPYC, Intel Xeon).", "HSE06 single point, 4 runs (162 atoms): 381 to 1,614 s each on 16 vCPUs (AMD EPYC, Intel Xeon)."]}